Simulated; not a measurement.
{"formula": "Y2Cu3Au", "space_group": "Imm2", "property": "Bader charges", "method": {"name": "r²SCAN, with Bader's analysis of the density", "program": "our DFT code", "known_error": "In our tests on over 100 crystals, our DFT code's and VASP's mean charges of an element differed by 0.01 e in the median, and by about 0.3 e at most, in perchlorates, where our DFT code's match a calculation with all the electrons."}, "notes": ["Sites are numbered by element in the order of the structure's list, and are given only where an element's atoms differ by 0.05 e or more.", "A Bader charge is not an oxidation state: in a salt it's usually smaller, and in an alloy it also counts how the atoms share the space.", "Our own script averages the atoms' charges, and gives any maximum of the density on a bond between two like atoms of a non-metal or metalloid to those atoms.", "Electrons between the atoms, as in an electride, count as an atom's unless the density has a maximum there.", "The values leave out spin–orbit coupling."], "values": {"mean_charges_e": {"Y": 1.75, "Cu": -0.72, "Au": -1.36}, "charges_of_unlike_sites_e": {"Cu1": -0.85, "Cu2": -0.55, "Cu3": -0.74}, "mean_basin_volumes_Å3": {"Y": 16.0, "Cu": 19.2, "Au": 27.7}}, "structure": {"cell": {"a": 3.842, "b": 3.889, "c": 15.692}, "sites": [["Y", "2a", 0, 0, 0], ["Y", "2b", 0, 0.5, 0.2603], ["Cu", "2a", 0, 0, 0.4239], ["Cu", "2a", 0, 0, 0.5759], ["Cu", "2b", 0, 0.5, 0.8401], ["Au", "2b", 0, 0.5, 0.6757]], "relaxed_in": "r²SCAN", "starting_structure": "a calculated one from the Alexandria database"}, "ground_state": {"method": "r²SCAN", "program": "our DFT code", "energy_above_hull_meV_per_atom": 78, "magnetic_order": "none"}, "run_times": {"this_property": ["Our DFT code, r²SCAN single point with Bader charges (6 atoms, 800 k-points): 68 s on 4 vCPUs (Intel Xeon)."]}}